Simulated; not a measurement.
{"formula": "La2Ru12P7", "space_group": "P-6", "property": "Bader charges", "method": {"name": "r²SCAN, with Bader's analysis of the density", "program": "our DFT code", "known_error": "In our tests on over 100 crystals, our DFT code's and VASP's mean charges of an element differed by 0.01 e in the median, and by about 0.3 e at most, in perchlorates, where our DFT code's match a calculation with all the electrons."}, "notes": ["Sites are numbered by element in the order of the structure's list, and are given only where an element's atoms differ by 0.05 e or more.", "A Bader charge is not an oxidation state: in a salt it's usually smaller, and in an alloy it also counts how the atoms share the space.", "Our own script averages the atoms' charges, and gives any maximum of the density on a bond between two like atoms of a non-metal or metalloid to those atoms.", "Electrons between the atoms, as in an electride, count as an atom's unless the density has a maximum there."], "structure": {"cell": {"a": 9.458, "c": 3.961}, "sites": [["La", "1a", 0, 0, 0], ["La", "1d", "1/3", "2/3", 0.5], ["Ru", "3j", 0.0882, 0.398, 0], ["Ru", "3j", 0.3979, 0.2236, 0], ["Ru", "3k", 0.0565, 0.7725, 0.5], ["Ru", "3k", 0.5482, 0.1278, 0.5], ["P", "1e", "2/3", "1/3", 0], ["P", "3j", 0.0858, 0.646, 0], ["P", "3k", 0.2746, 0.0477, 0.5]], "relaxed_in": "r²SCAN", "starting_structure": "a calculated one from the Alexandria database"}, "values": {"mean_charges_e": {"La": 1.52, "Ru": -0.05, "P": -0.35}, "charges_of_unlike_sites_e": {"Ru1": -0.1, "Ru2": -0.07, "Ru3": -0.16, "Ru4": 0.12, "P1": -0.09, "P2": -0.37, "P3": -0.41}, "mean_basin_volumes_Å3": {"La": 18.5, "Ru": 14.8, "P": 13.2}}, "ground_state": {"method": "r²SCAN", "program": "our DFT code", "energy_above_hull_meV_per_atom": 0, "magnetic_order": "none"}, "run_times": {"this_property": ["Our DFT code, r²SCAN single point with Bader charges (21 atoms, 351 k-points): 41 s on 16 vCPUs (AMD EPYC)."]}}